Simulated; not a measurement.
{"formula": "Rh2CuZn", "space_group": "P4/mmm", "property": "magnetocrystalline anisotropy and orbital moments", "method": {"name": "r²SCAN with spin–orbit coupling, in the projected form, by second variation, summed by tetrahedra, without the spins' canting", "program": "dft", "known_error": "On 20 ferromagnetic metals in our tests, given their measured structures and orders, it had the measured easy direction for 16 and the anisotropy constant within a factor of two for 10, but another order can reverse its sign. r²SCAN has no unique form for spins that can tilt. On 60 random magnets with small cells, in the DFT code but with smearing, older PAW data and coarser k-meshes, the spin–orbit part in its multicollinear form, which we trust less, differed from the projected form's by a median of 21%, and had the other sign for 6."}, "notes": ["The anisotropy is for 0 K, and includes the dipolar energy. We haven't tested the orbital moments against measurements."], "caution": "The crystal's structure or ground state is in some doubt; see the notes after the results.", "values": {"anisotropy_constant_MJ_per_m3": -0.41, "anisotropy_energy_meV_per_magnetic_atom": -0.067, "easy_plane_at_right_angles_to": "c", "direction_is_clear_of_the_k_point_error": true, "field_that_turns_it_out_of_the_plane_T": 4.7, "spin_magnetisation_T": 0.22, "orbital_moments_μB": {"spins along c": {"Rh": 0.037, "Cu": 0.011}, "spins along a": {"Rh": 0.045, "Cu": 0.008}}}, "structure": {"cell": {"a": 4.183, "c": 2.978}, "sites": [["Rh", "2e", 0, 0.5, 0.5], ["Cu", "1a", 0, 0, 0], ["Zn", "1c", 0.5, 0.5, 0]], "relaxed_in": "r²SCAN", "starting_structure": "a calculated one from the Open Quantum Materials Database"}, "ground_state": {"method": "r²SCAN", "program": "dft", "energy_above_hull_meV_per_atom": 67, "magnetic_order": "ferromagnetic"}, "notes_on_the_results": {"notes": ["Spin–orbit coupling is added to the collinear state by second variation. In r²SCAN the spin moments within atomic spheres are Rh 0.41, Cu 0.20 μB.", "The spins lie in the plane at right angles to c. Along c they cost 0.067 meV per magnetic atom more, so K = −0.41 MJ/m³, to within about 0.06 from the k-points and how they are summed.", "In meV per magnetic atom, the energy along a less that along c is made of −0.054 from spin–orbit coupling in second variation with smearing, −0.013 from removing the smearing and +0.000 from the dipolar fields between the atoms (without a sample's shape). Half the change in each element's spin–orbit energy is Rh −0.053, Cu +0.004, Zn +0.000. That splits what two elements cause together equally between them, and would add up to the first part if second order were exact.", "Orbital moments are means over a site's atoms, projected on orthogonalised (Löwdin) atomic orbitals, in second variation, and positive where parallel to the atom's spin.", "As a magnet it has no easy axis, and so no magnetic hardness.", "The dipolar part is summed over the spin density of the run without spin–orbit coupling. It leaves out each atom's field on itself, taking an atom to be all the points that lie nearest to it.", "In its projected form, r²SCAN sees the spin density only along the direction that is being tested, so a tilt of the spins away from that direction has no exchange field. Symmetry lets the spins cant when they lie along some of these directions. The projected form leaves out the energy of that canting, which can exceed the whole anisotropy, and reverse its sign.", "The finest k-mesh has 28,431 points. The directions' energies are summed on it by tetrahedra, which have no smearing but converge more slowly with the k-mesh. The density, the spin and orbital moments and the elements' shares have a Gaussian smearing of 0.1 eV. The PAW data and the cutoff, of 495 eV, are the defaults of the DFT code.", "The remaining notes are on the crystal's structure and ground state.", "DFT often gives a metal weak moments that the real one lacks, so this one's may not be real.", "The ground state leaves out spin–orbit coupling, which is strong on Rh, and can change or remove the moments, and with them the order and any gap."]}, "run_times": {"this_property": ["r²SCAN single point (4 atoms, 1,053 k-points, spin-polarised): 11 s on 4 vCPUs (Intel Xeon).", "NumPy and SciPy, dipolar sum over the spin density: 1 s on 4 vCPUs (Intel Xeon).", "r²SCAN single point with force-theorem magnetic anisotropy, continued from the converged state, 2 runs (4 atoms, 1,053 k-points, spin-polarised): 70 s (8,424-point k-mesh for the non-self-consistent bands) and 2.9 min (28,431-point k-mesh for the non-self-consistent bands) on 4 vCPUs (Intel Xeon).", "Together these used 17 vCPU-minutes."]}}